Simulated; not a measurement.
{"material": "amorphous SiO₂/largely crystalline HfO₂ with an oxide layer of 75% Gd and 25% Ra", "family": "dipole layers between amorphous silica and largely crystalline hafnia", "design": {"dopant": "Gd", "codopant": "Ra", "share": 25}, "added_cations_1e14_per_cm2": {"Gd": 5.44, "Ra": 1.81}, "method": "Learned potentials made this structure. NEP89 quenched the two films, and PET-MAD relaxed them, and then, with every mass set to 25 u, melted the middle of the stack at 5000 K, held it at 3200 K for 4.5 ps, cooled it to 1400 K in 9 ps and then to 100 K, and relaxed it. r²SCAN in VASP at 420 eV (PAW, Γ point, dipole correction) then relaxed it for up to 12 steps, towards 0.12 eV/Å. Atoms tagged 0 stayed where the potentials put them, and those tagged 2 moved as one body. A threshold shift is the vacuum step of a blank, which is the same stack with a layer of HfO₂, less this stack's. The learned potential is poor for open 4f shells, so it melted Y in place of Gd, and only the DFT relaxation tells the two apart. There Gd is trivalent, with its 4f electrons held in the core, so their levels are left out of the gap. Our DFT code has no PAW file of Eu, Gd or Yb with 4f in the core, so VASP calculated these cells. The undoped ones are our DFT code's.", "check_against_measurements": "This method missed its check: for six elements, differences between mean shifts were 0.32 V off, where 0.25 was allowed and predicting no change gives 0.44. That supports a large change's direction, and not its size. The other quantities are unchecked. Measured with Gd alone, in other stacks: about −0.35 V from a cap of unknown dose, though +0.11 V without the gate's silicon overlayer (Caraveo-Frescas et al., Applied Physics Letters, 2012). No measured shift was compared for Ra.", "limits": "There is no silicon channel, gate metal or fixed charge, and the layer was put at the interface by hand. The potentials have no explicit long-range electrostatics. PET-MAD's energies favour large dipoles more than r²SCAN's do, so it probably exaggerates differences between layers. The slab's free faces can set its gap. The melt's height is fixed by an assumed volume for each oxide, which the added thickness mostly repeats.", "note": "This is one small glass. Its step scatters from glass to glass by 0.6 to 1.2 V, depending on the layer, so only the mean of many is a prediction. A state's shares are of its weight inside VASP's PAW spheres, and another division would give other shares.", "zero_of_the_shifts": "The blank only adds HfO₂ to HfO₂, which should shift nothing, yet its vacuum step lies 0.26 ± 0.05 V from that of the stack with no layer, for an unknown cause. So the zero of these shifts is unsure by about that much, and those from the blank were mostly more negative than the measured ones.", "threshold_shift_of_all_cells_V": {"mean": -0.665, "standard_error": 0.073, "cells": 128, "mean_from_the_stack_with_no_layer": -0.4}, "r2SCAN": {"vacuum_step_hafnia_less_silica_eV": -0.069, "slab_gap_eV": 3.969, "highest_filled_state_shares": {"O": 0.93, "Si": 0.0, "Hf": 0.06, "Gd": 0.0, "Ra": 0.0}, "lowest_empty_state_shares": {"O": 0.29, "Si": 0.08, "Hf": 0.54, "Gd": 0.08, "Ra": 0.01}, "threshold_shift_V": -1.606, "largest_force_left_eV_per_angstrom": 0.074, "dopants": {"Gd": {"effective_coordination_number": 4.87, "oxygen_bond_angstrom": 2.27, "share_of_its_oxygens_on_Si": 0.4, "share_of_its_oxygens_on_Hf": 0.64}, "Ra": {"effective_coordination_number": 6.64, "oxygen_bond_angstrom": 2.795, "share_of_its_oxygens_on_Si": 0.35, "share_of_its_oxygens_on_Hf": 0.65}}, "Si_O_Si_bridges": 42, "oxygens_on_one_Si": 12, "O_O_bonds": 0}, "structure_from_the_learned_potentials": {"cell_angstrom": [10.5, 10.5, 30.0], "elements": "O O O Si O O O Si Si Si O O O O Si O O O O O O O O O O Si Si O O O Si Si O Si O O Si O O O Si Si Si O Si O O Si O O O O O O O O Si O Si O O Si Si O Si O Si Si O Si O O O Hf O O Hf O O Hf O O O Hf O O Hf Hf Hf O O Hf Hf O O O Hf Hf O O O O O O O Hf O Hf Hf Hf O O O O O O O Hf O O Hf O O Hf O Hf O O O Hf Hf O Hf O O O O O O O O Hf Hf O O Gd Gd Gd Gd Ra O O Gd Gd O O Ra O O O O O O", "tags": "1001110110101101100000101001101011100010000010100111001000101100001101112212211111121222211122112122221221111212122211112211211111112121122221211111111111111111111", "positions_angstrom": [[10.15, 0.321, 14.624], [8.244, 7.063, 5.367], [1.873, 1.411, 7.186], [2.219, 4.428, 11.012], [10.452, 8.818, 11.522], [2.228, 6.019, 10.376], [1.326, 9.439, 7.455], [7.53, 5.761, 11.4], [10.223, 2.972, 9.71], [7.905, 9.722, 8.662], [5.792, 0.434, 11.842], [9.821, 8.393, 6.645], [6.021, 5.687, 11.888], [9.634, 8.097, 13.974], [4.308, 3.884, 6.575], [4.111, 6.742, 14.015], [5.826, 2.759, 10.369], [9.495, 9.501, 8.992], [7.973, 9.884, 5.451], [5.726, 4.216, 5.852], [7.394, 2.097, 5.719], [3.8, 10.243, 7.68], [2.345, 4.505, 12.603], [7.485, 3.846, 7.768], [7.447, 5.67, 9.745], [7.238, 3.66, 6.155], [0.405, 1.994, 6.935], [1.528, 2.183, 14.401], [8.403, 7.098, 11.744], [1.698, 5.361, 7.922], [5.186, 5.899, 14.87], [2.68, 9.256, 8.303], [3.725, 4.077, 10.59], [1.46, 9.468, 11.457], [9.214, 2.219, 10.734], [7.784, 0.582, 7.781], [1.443, 4.853, 6.391], [3.001, 4.612, 5.881], [7.228, 2.341, 12.601], [8.394, 4.509, 5.377], [8.338, 4.94, 8.626], [3.43, 1.327, 7.576], [1.965, 6.646, 8.861], [0.536, 7.417, 8.918], [6.599, 9.558, 11.519], [4.382, 4.26, 8.179], [9.591, 4.404, 9.475], [0.031, 8.687, 8.048], [7.431, 8.528, 7.624], [2.121, 9.634, 9.889], [2.555, 8.562, 12.209], [5.517, 8.443, 11.819], [0.649, 3.451, 6.298], [0.347, 5.81, 5.588], [7.032, 9.679, 9.976], [4.195, 2.248, 6.488], [9.213, 5.822, 5.903], [9.158, 5.789, 7.53], [5.782, 2.058, 11.863], [9.852, 1.128, 6.055], [0.62, 7.322, 17.414], [8.67, 2.907, 12.1], [8.248, 0.815, 6.228], [3.086, 7.684, 8.242], [8.273, 8.459, 6.208], [10.147, 2.132, 8.331], [9.193, 8.328, 12.463], [4.532, 3.261, 9.488], [3.798, 1.894, 9.048], [0.426, 1.277, 13.573], [9.759, 2.403, 13.189], [7.973, 9.546, 12.476], [9.222, 1.047, 22.357], [5.299, 9.883, 23.058], [8.193, 1.576, 19.496], [4.025, 2.741, 24.256], [5.498, 6.204, 22.746], [4.994, 9.564, 20.738], [9.586, 7.893, 21.922], [5.331, 2.492, 16.959], [1.599, 7.108, 20.677], [6.511, 7.452, 18.105], [2.553, 9.101, 19.125], [2.918, 7.766, 24.002], [6.771, 6.23, 14.726], [1.13, 4.417, 22.563], [5.392, 2.671, 22.715], [7.852, 1.004, 23.894], [0.461, 6.413, 22.546], [1.28, 1.97, 17.906], [10.45, 9.995, 20.323], [10.197, 1.284, 19.243], [2.678, 4.42, 23.865], [3.479, 9.721, 24.451], [8.947, 3.836, 21.991], [7.31, 6.838, 21.791], [0.06, 2.615, 22.822], [6.275, 0.516, 19.97], [6.097, 8.152, 23.547], [6.947, 5.991, 24.243], [3.884, 4.324, 22.22], [6.412, 4.389, 22.339], [8.459, 4.514, 12.057], [8.812, 9.525, 23.856], [1.224, 8.362, 23.093], [7.185, 7.703, 16.226], [5.989, 2.549, 20.537], [3.332, 3.368, 14.106], [7.516, 7.47, 19.912], [8.073, 7.626, 23.417], [6.893, 1.943, 15.68], [9.221, 2.674, 24.375], [0.386, 10.061, 17.9], [1.547, 2.75, 24.428], [1.648, 6.175, 24.307], [1.202, 0.758, 22.887], [7.531, 9.428, 19.97], [9.81, 5.47, 17.925], [9.801, 3.802, 16.202], [2.381, 9.102, 16.027], [10.309, 9.854, 22.294], [3.952, 7.794, 22.344], [5.186, 0.926, 18.253], [7.836, 3.558, 20.277], [6.236, 0.061, 24.633], [5.436, 5.563, 18.383], [5.241, 6.55, 20.439], [1.259, 4.837, 17.724], [8.558, 6.141, 16.542], [0.592, 8.358, 19.222], [1.155, 3.305, 16.38], [8.5, 9.185, 16.388], [7.984, 4.317, 23.741], [6.561, 4.173, 17.152], [6.515, 0.942, 22.329], [6.238, 9.123, 15.116], [4.317, 3.866, 18.151], [6.746, 2.756, 24.224], [9.377, 6.05, 23.753], [3.902, 0.944, 22.38], [4.103, 6.032, 24.265], [3.698, 7.875, 20.292], [2.777, 1.14, 24.026], [9.462, 3.843, 19.057], [3.712, 2.045, 15.827], [2.594, 6.484, 16.728], [7.759, 4.22, 15.442], [2.599, 0.092, 17.569], [7.789, 0.12, 14.857], [3.987, 9.805, 14.015], [5.076, 4.281, 14.688], [1.203, 0.43, 12.348], [4.166, 6.804, 11.876], [0.086, 8.915, 15.823], [7.2, 5.253, 19.474], [3.546, 6.55, 18.655], [2.536, 3.848, 20.006], [9.411, 7.022, 19.293], [1.168, 3.354, 10.392], [0.524, 2.21, 20.729], [4.869, 6.337, 16.424], [4.49, 2.369, 12.764], [2.386, 4.611, 15.422]]}, "structure_after_r2SCAN": {"cell_angstrom": [10.5, 10.5, 30.0], "elements": "O O O Si O O O Si Si Si O O O O Si O O O O O O O O O O Si Si O O O Si Si O Si O O Si O O O Si Si Si O Si O O Si O O O O O O O O Si O Si O O Si Si O Si O Si Si O Si O O O Hf O O Hf O O Hf O O O Hf O O Hf Hf Hf O O Hf Hf O O O Hf Hf O O O O O O O Hf O Hf Hf Hf O O O O O O O Hf O O Hf O O Hf O Hf O O O Hf Hf O Hf O O O O O O O O Hf Hf O O Gd Gd Gd Gd Ra O O Gd Gd O O Ra O O O O O O", "tags": "1001110110101101100000101001101011100010000010100111001000101100001101112212211111121222211122112122221221111212122211112211211111112121122221211111111111111111111", "positions_angstrom": [[10.26, 0.462, 14.456], [8.244, 7.063, 5.367], [1.873, 1.411, 7.186], [2.253, 4.448, 11.013], [10.492, 8.943, 11.46], [2.239, 6.024, 10.357], [1.326, 9.439, 7.455], [7.554, 5.854, 11.372], [10.257, 2.987, 9.699], [7.905, 9.722, 8.662], [5.907, 0.525, 11.816], [9.821, 8.393, 6.645], [6.043, 5.769, 11.852], [9.712, 8.15, 13.879], [4.308, 3.884, 6.575], [4.166, 6.865, 14.007], [5.894, 2.798, 10.312], [9.495, 9.501, 8.992], [7.973, 9.884, 5.451], [5.726, 4.216, 5.852], [7.394, 2.097, 5.719], [3.8, 10.243, 7.68], [2.416, 4.573, 12.588], [7.485, 3.846, 7.768], [7.464, 5.709, 9.719], [7.238, 3.66, 6.155], [0.405, 1.994, 6.935], [1.708, 2.293, 14.314], [8.456, 7.185, 11.645], [1.698, 5.361, 7.922], [5.372, 6.072, 14.739], [2.68, 9.256, 8.303], [3.746, 4.073, 10.572], [1.496, 9.575, 11.42], [9.236, 2.255, 10.721], [7.784, 0.582, 7.781], [1.443, 4.853, 6.391], [3.001, 4.612, 5.881], [7.337, 2.421, 12.583], [8.394, 4.509, 5.377], [8.338, 4.94, 8.626], [3.43, 1.327, 7.576], [1.965, 6.646, 8.861], [0.536, 7.417, 8.918], [6.644, 9.612, 11.508], [4.382, 4.26, 8.179], [9.611, 4.41, 9.444], [0.031, 8.687, 8.048], [7.431, 8.528, 7.624], [2.143, 9.698, 9.85], [2.57, 8.654, 12.171], [5.539, 8.531, 11.815], [0.649, 3.451, 6.298], [0.347, 5.81, 5.588], [7.011, 9.688, 9.946], [4.195, 2.248, 6.488], [9.213, 5.822, 5.903], [9.158, 5.789, 7.53], [5.899, 2.14, 11.828], [9.852, 1.128, 6.055], [0.816, 7.56, 17.28], [8.762, 3.017, 12.075], [8.248, 0.815, 6.228], [3.086, 7.684, 8.242], [8.273, 8.459, 6.208], [10.147, 2.132, 8.331], [9.245, 8.409, 12.39], [4.552, 3.259, 9.484], [3.798, 1.894, 9.048], [0.578, 1.444, 13.479], [9.934, 2.609, 13.109], [8.04, 9.615, 12.402], [9.426, 1.324, 22.126], [5.503, 10.16, 22.827], [8.458, 1.881, 19.249], [4.229, 3.018, 24.024], [5.702, 6.481, 22.514], [5.275, 9.816, 20.522], [9.796, 8.175, 21.701], [5.541, 2.768, 16.887], [1.805, 7.346, 20.46], [6.688, 7.749, 17.973], [2.767, 9.379, 18.945], [3.122, 8.043, 23.771], [6.928, 6.463, 14.508], [1.334, 4.694, 22.331], [5.596, 2.948, 22.484], [8.056, 1.281, 23.662], [0.665, 6.69, 22.314], [1.441, 2.238, 17.732], [10.717, 10.263, 20.118], [10.432, 1.519, 19.058], [2.882, 4.696, 23.634], [3.683, 9.998, 24.219], [9.156, 4.111, 21.77], [7.506, 7.136, 21.567], [0.264, 2.892, 22.591], [6.583, 0.8, 19.806], [6.302, 8.429, 23.316], [7.151, 6.268, 24.012], [4.088, 4.601, 21.989], [6.617, 4.666, 22.107], [8.502, 4.615, 12.012], [9.016, 9.802, 23.625], [1.428, 8.638, 22.861], [7.276, 7.931, 16.066], [6.293, 2.827, 20.318], [3.522, 3.48, 14.096], [7.755, 7.772, 19.718], [8.277, 7.902, 23.186], [7.067, 2.232, 15.583], [9.425, 2.951, 24.144], [0.585, 10.296, 17.694], [1.751, 3.026, 24.196], [1.853, 6.452, 24.075], [1.406, 1.035, 22.656], [7.847, 9.728, 19.819], [9.988, 5.805, 17.737], [9.969, 4.106, 16.033], [2.543, 9.235, 15.866], [10.514, 10.131, 22.063], [4.156, 8.071, 22.113], [5.508, 1.181, 18.105], [8.087, 3.863, 20.045], [6.44, 0.338, 24.402], [5.645, 5.82, 18.266], [5.424, 6.782, 20.266], [1.425, 5.154, 17.503], [8.72, 6.458, 16.369], [0.827, 8.615, 19.048], [1.295, 3.604, 16.275], [8.593, 9.414, 16.256], [8.188, 4.594, 23.51], [6.796, 4.418, 17.073], [6.719, 1.219, 22.098], [6.33, 9.362, 14.984], [4.518, 4.14, 18.018], [6.95, 3.033, 23.992], [9.581, 6.327, 23.522], [4.106, 1.221, 22.148], [4.307, 6.309, 24.033], [3.947, 8.164, 20.077], [2.982, 1.417, 23.795], [9.721, 4.201, 18.885], [3.92, 2.208, 15.748], [2.839, 6.811, 16.473], [7.928, 4.451, 15.287], [2.784, 0.344, 17.334], [7.877, 0.374, 14.764], [4.068, 10.088, 13.854], [5.263, 4.448, 14.601], [1.308, 0.577, 12.233], [4.132, 6.901, 11.868], [0.192, 9.067, 15.689], [7.452, 5.576, 19.295], [3.786, 6.877, 18.433], [2.575, 4.296, 19.796], [9.628, 7.322, 19.115], [1.198, 3.379, 10.376], [0.716, 2.474, 20.532], [5.178, 6.561, 16.296], [4.616, 2.469, 12.717], [2.608, 4.78, 15.298]]}, "run_times": ["melt and quench of 2 cells with the learned potential PET-MAD, 64 runs (163 atoms): 2,218 to 5,334 s each on 4 vCPUs (AMD EPYC, Intel Xeon).", "r²SCAN relaxation in VASP, 128 runs (163 atoms): 1,166 to 4,806 s each on 16 vCPUs (AMD EPYC, Intel Xeon).", "HSE06 single point in VASP, 4 runs (163 atoms): 1,309 to 2,585 s each on 16 vCPUs (AMD EPYC, Intel Xeon)."]}